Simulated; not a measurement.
{"formula": "Pu2O5", "space_group": "C2/c", "property": "effective masses", "method": {"name": "r²SCAN without spin–orbit coupling or phonons, as the bare bands' conductivity masses, averaged over each edge's carriers at 300 K", "program": "The DFT code and BoltzTraP2 26.3.1", "known_error": "We have no test on magnets or on bands as narrow as its electrons', whose masses depend strongly on the functional, and whose real carriers often hop as small polarons."}, "notes": ["A carrier's mass is the harmonic mean over directions.", "The distance to the next band is the least at one k-point, among the states within 0.1 eV of the edge.", "A density-of-states mass is that of one band with both spins which would hold as many carriers.", "The moments are held in their order, which a real crystal may have lost at 300 K. Another order, even of nearly the same energy, can halve or double a heavy mass.", "In reality an actinide's 5f bands are much changed by spin–orbit coupling and by correlation, which are left out, so the figures for any edge that is made of them are only a rough guide.", "Coordinates of k are in the reciprocal axes of the conventional cell.", "The remaining notes are on the crystal's structure and ground state.", "A partly filled 5f shell has several states in r²SCAN, and a calculation can end in one that is up to 0.1 eV per atom above the lowest, with another gap and another ranking of the magnetic orders.", "r²SCAN puts the filled 5f levels of plutonium too high and the empty ones too low, so the real gap may be much wider than r²SCAN's, as it was by 1.5 to 2 eV in our tests of three dioxides.", "With spin–orbit coupling a gap in r²SCAN is usually too narrow, so it needn't be nearer the real one than the gap without.", "r²SCAN can choose the wrong magnetic order, or give one to a crystal that really has none."], "caution": "Some of these results are doubtful; see the notes after them.", "values": {"electron_mass_mₑ": 5.2, "electron_masses_by_direction_mₑ": {"along c": 2.2, "normal to the bc plane": 14, "along b": 25}, "electron_density_of_states_mass_mₑ": 6.5, "effective_density_of_conduction_states_at_300_K_per_cm3": 4.1e+20, "conduction_bottom_at": "near k = (0.56, 0, −0.04)", "distance_to_the_next_conduction_band_of_its_spin_eV": 0.02, "distance_to_the_conduction_bottom_of_the_other_spin_eV": 1.03, "hole_mass_mₑ": 1.6, "hole_masses_by_direction_mₑ": {"along c": 1.2, "along b": 1.2, "normal to the bc plane": 4.6}, "hole_density_of_states_mass_mₑ": 1.1, "effective_density_of_valence_states_at_300_K_per_cm3": 3e+19, "valence_top_at": "Γ", "distance_to_the_next_valence_band_of_its_spin_eV": 0.54, "distance_to_the_valence_top_of_the_other_spin_eV": 1.61}, "structure": {"cell": {"a": 9.268, "b": 6.542, "c": 8.181, "beta": 115.5}, "sites": [["Pu", "4a", 0, 0, 0], ["Pu", "4e", 0, 0.4582, 0.25], ["O", "4e", 0, 0.0929, 0.25], ["O", "8f", 0.0104, 0.2944, 0.9713], ["O", "8f", 0.2199, 0.4623, 0.3561]], "relaxed_in": "r²SCAN", "starting_structure": "a guess, made by putting other elements into another crystal's structure, and relaxing or resizing it with learned potentials"}, "ground_state": {"method": "r²SCAN", "program": "dft", "energy_above_hull_meV_per_atom": 31, "magnetic_order": "ferromagnetic", "kind_of_order_is_decided_in_this_method": false}, "notes_on_the_results": {"notes": ["The gap of these bands, 0.58 eV, is well under HSE06's, 2.29, so their edges may be other states than the real ones, or have other shapes.", "The remaining notes are on the crystal's structure and ground state.", "The ground state's moments on plutonium are the spins alone, without the orbital moments that spin–orbit coupling brings. The real moments on plutonium, and their order, may be quite different, or they may vanish.", "The magnetic order is undecided, since the lowest states are too close to rank with confidence.", "The gap depends on the order: in r²SCAN and on the same k-points, another state, with opposed spins and no net moment, has a gap that is 0.34 eV wider."]}, "run_times": {"this_property": ["r²SCAN single point with band energies, 6 runs (14 atoms, 240 k-points, spin-polarised): from 61 s (bands at 1 k-point) to 89 s (bands at 320 k-points) on 16 vCPUs (AMD EPYC), summing to 7.8 min.", "BoltzTraP2, band interpolation and Boltzmann transport (14 atoms, 8 bands, 465 irreducible k-points): 11 s on 4 vCPUs (AMD EPYC).", "Together these used 2.1 vCPU-hours."]}}